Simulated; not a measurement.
{"formula": "RbCuGa2Br8", "space_group": "P-3", "property": "relaxed structure and formation energy", "method": {"name": "r²SCAN+rVV10", "program": "dft"}, "notes": ["A learned potential took the relaxation's first steps, and DFT finished it. No distortion of lower symmetry was looked for, except any that an order of spins or orbitals brings, so the crystal may be unstable against one.", "The hull is built from a list of measured and predicted phases of these elements, in the same method. Most of those were relaxed by a learned potential and then loosely by DFT, which in a few left the potential's cell as it was.", "In our tests the cohesive energies of 22 transition metals missed by 0.4 eV per atom on average, and a compound carries its elements' errors in proportion.", "A label such as Br1 counts that element's sites, in the structure's order.", "The formation energy is relative to bcc Rb, fcc Cu, α-Ga and solid Br₂.", "Our list of phases has no other structure of this formula, so none was compared.", "r²SCAN binds monovalent Cu in halides too weakly against divalent Cu and the metal, by 0.3 to 0.5 eV for each Cu atom in our tests against measurement. So it makes the real CuCl, CuBr and CuI unstable, and halides with less Cu too stable.", "r²SCAN+rVV10 puts Cu's and Ag's filled d levels too high, so such a compound's gap is typically 1 to 2 eV too narrow, and can close."], "values": {"formation_energy_eV_per_atom": -1.039, "energy_above_hull_meV_per_atom": 23, "cohesive_energy_eV_per_atom": 2.95, "band_gap_eV": 1.79, "gap_is_direct": true, "least_direct_gap_eV": 1.79, "density_g_per_cm3": 4.39, "volume_Å3_per_atom": 29.25, "magnetic_order": "none", "dimensions_of_bonding": 3, "is_polar": false, "nearest_neighbours_Å": {"Ga–Br": 2.34, "Cu–Br": 2.65, "Rb–Br": 3.76}, "neighbours": {"Rb": "12 Br (6 at 3.76 and 6 at 3.81 Å) [RbBr₁₂ cuboctahedron]", "Cu": "6 Br at 2.65 Å [CuBr₆ octahedron]", "Ga": "4 Br (1 at 2.34 and 3 at 2.35 Å) [GaBr₄ tetrahedron]", "Br1": "1 Ga at 2.34 Å and 3 Rb at 3.81 Å", "Br2": "1 Ga at 2.35 Å, 1 Cu at 2.65 Å (Ga–Br–Cu 125°) and 1 Rb at 3.76 Å"}, "lowest_mixture_of_other_formulas": [{"formula": "CuGaBr4", "space_group": "P-42c", "share_of_atoms": 0.5, "formation_energy_eV_per_atom": -0.753, "structure_is_from": "the Materials Project"}, {"formula": "RbGaBr4", "space_group": "P2_1/c", "share_of_atoms": 0.5, "formation_energy_eV_per_atom": -1.372, "structure_is_by_analogy": true}], "energy_above_that_mixture_meV_per_atom": 23}, "structure": {"cell": {"a": 6.591, "c": 9.33}, "sites": [["Rb", "1a", 0, 0, 0], ["Cu", "1b", 0, 0, 0.5], ["Ga", "2d", "1/3", "2/3", 0.2559], ["Br", "2d", "1/3", "2/3", 0.0053], ["Br", "6g", -0.0024, 0.3223, 0.3318]], "relaxed_in": "r²SCAN+rVV10", "before_relaxation": {"source": "a calculated one from the Alexandria database", "space_group": "P-3", "cell": {"a": 6.861, "c": 9.768}, "sites": [["Rb", "1a", 0, 0, 0], ["Cu", "1b", 0, 0, 0.5], ["Ga", "2d", "1/3", "2/3", 0.2617], ["Br", "2d", "1/3", "2/3", 0.0191], ["Br", "6g", 0.0158, 0.3219, 0.3341]]}}, "notes_on_the_results": {"notes": ["Through its 6 Br, Cu shares corners with 6 Ga. Through its 4 Br, Ga shares corners with 3 Cu. That count leaves out Rb.", "No moments survive from a start with parallel spins.", "The band gap is direct, at Γ. The valence bands are as high at M, to within 0.01 eV."], "on_the_method": {"known_error": "On compounds with a large volume per atom in our tests, it missed measured formation enthalpies by 0.06 eV per atom and volumes by 1.7% on average. Its competing phases and elements may have used any of our builds. Put on one zero, their energies agreed within 0.13 meV per atom in nine of ten, but about one magnetic run in fifty ended in another state."}}, "run_times": {"relaxation_and_ground_state": ["The learned potential PET-MAD, first guess at the structure, which DFT may not use (12 atoms): 11 s on 4 vCPUs (AMD EPYC).", "r²SCAN+rVV10 single point (12 atoms, 24 k-points, spin-polarised): 28 s on 4 vCPUs (Intel Xeon).", "r²SCAN+rVV10 single point (12 atoms, 150 k-points): 11 s on 16 vCPUs (Intel Xeon).", "r²SCAN+rVV10 relaxation (12 atoms, 24 k-points, 6 steps): 29 s on 4 vCPUs (Intel Xeon).", "r²SCAN+rVV10 single point with band energies (12 atoms, 24 k-points, bands at 38 k-points): 9 s on 16 vCPUs (Intel Xeon).", "r²SCAN+rVV10 single point with band energies (12 atoms, 24 k-points, bands at 10 k-points): 18 s on 4 vCPUs (Intel Xeon).", "Together these used 11 vCPU-minutes."]}}